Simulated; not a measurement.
{"material": "Hf on AlAs(001)", "family": "semiconductors under one contact", "design": {"semiconductor": "AlAs", "face": "(001)", "contact": "Hf"}, "name": "Hf on AlAs(001)", "semiconductor": "AlAs", "semiconductor_face": "(001)", "contact": "Hf", "contact_structure": "hcp", "contact_space_group": "P6_3/mmc", "spin": "none, so any magnetic order is left out", "terminating_element": null, "segregated_element": null, "method": "Periodic cells of alternating semiconductor and contact, each with two interfaces and its own orientation of the contact, which takes the strain. The learned potential PET-MAD chose each cell's endings and arrangement. Our DFT code then relaxed all but the semiconductor's middle in r²SCAN (PAW, 480 eV). A barrier joins r²SCAN's Fermi level to the bulk's HSE06 band edges through the electrostatic potential in that middle, with spin–orbit coupling in the valence edge. It and the interface energy are means of the cell's two interfaces. The interface energy is against the bulk semiconductor and the strained contact, whose strain energy is the learned potential's, at the chemical potentials given, which are in the middle of any range that is left free, and against the pure element for any added atoms. That with no reservoir has each cell at the potentials that favour it least, of those that the two crystals allow. A relaxation has settled once its forces are under 0.12 eV/Å and the next step promises under 0.03 eV, or once they are under 0.35 eV/Å and two steps have gained under 0.03 eV.", "check_against_measurements": {"summary": "The calculated electron barriers were compared with 84 published values, for cleanly laid metals and a few silicides on 16 semiconductors, and their difference between two semiconductors under one contact was 0.42 eV off (root mean square), or 0.38 eV without two partly finished cases. Diamond, SiC, GaN and ZnO were then set aside, as their barriers had been 0.6 to 1.2 eV off in separate checks of changing the contact, and on the other eleven it was 0.30 eV off, against 0.58 eV for predicting none, with barriers that were 0.16 eV too low on average, and nearly 0.4 eV on ZnS, ZnTe and CdTe. The difference between two contacts on one III–V crystal was worse than predicting none, and so was that between two nitrides or other such compounds on Si or Ge. On Ge, counting a later comparison, six of the seven contacts that were calculated under 0.35 eV measure 0.49 to 0.60. The ordered alloys, InAs, GaSb, AlSb, AlP, BP, BAs, BeTe, CdSe, the polar faces of CdS, compound contacts on any of these but Si and Ge, hole barriers, interface energies and the effect of changing the face are unchecked.", "properties": {"electron barrier": {"bar": "missed, with an error in a change of 0.42 eV, against a bar of 0.40 and 1.50 for predicting no change, once two partly finished cases are counted", "least_change_taken_as_resolved": "0.45 eV"}}, "failed": {"a barrier's change between two contacts on one III–V crystal": "an error in a change of 0.22 eV, against a bar of 0.40 and 0.17 for predicting no change", "a barrier's change between two nitrides or other such compounds on Si or Ge": "an error in a change of 0.36 eV, against a bar of 0.40 and 0.26 for predicting no change"}}, "notes": ["arsenic's chemical potential is against its layers as r²SCAN relaxed them, which lie much further apart than in grey arsenic", "every interface is clean and at 0 K; the search lets the outer 3 to 4 Å of each crystal mix, which for a reactive metal can take up most or all of the contact, as that may be only 11 Å thick", "the search is short and can miss the lowest arrangement, and the barriers have no image lowering or band bending", "the k-mesh is shifted to leave out the zone's centre, so states at a band's very edge aren't sampled; a negative barrier means that the Fermi level lies in the band, and its size is rough", "VASP supplied the band edges' small steps from the k-mesh to the true extrema, and the spin–orbit shift"], "caution": "Some of these results are doubtful; see the notes after them.", "electron_barrier_eV": 0.66, "hole_barrier_eV": 1.33, "hse06_band_gap_eV": 1.99, "interface_energy_J_per_m2": -0.05, "interface_energy_with_no_reservoir_J_per_m2": 0.3, "values_are": "means over the cells", "cells_without_a_result": 0, "barrier_standard_error_eV": 0.07, "barrier_standard_error_is": "from the difference between a cell's two interfaces", "chemical_potentials_against_the_elements_eV": {"Al": -0.63, "As": -0.63, "Hf": 0.0}, "cells": [{"contact_face": "(0001)", "contact_strains_percent": [2.5, -1.4], "area_angstrom2": 80.6, "formula": "Al40As45Hf64", "electron_barrier_eV": 0.66, "hole_barrier_eV": 1.33, "interface_energy_J_per_m2": 0.12, "k_mesh": [6, 2, 1], "largest_force_eV_per_angstrom": 0.068, "relaxation_settled": true, "thickest_mixed_layer_angstrom": 2.7, "contact_atoms": 64, "contact_atoms_over_3.6_angstrom_from_the_semiconductors": 40, "structure_from_the_learned_potential": {"lattice_angstrom": [[4.014, 4.014, 0.0], [-12.041, 8.028, 0.0], [-4.9, 4.629, 41.649]], "species": ["Hf", "Hf", "Hf", "Hf", "Hf", "Hf", "Hf", "Hf", "Hf", "As", "As", "Hf", "Hf", "Hf", "Hf", "Hf", "Hf", "Hf", "Hf", "As", "As", "As", "Hf", "Al", "Al", "Al", "Al", "Al", "As", "As", "As", "As", "As", "Al", "Al", "Al", "Al", "Al", "As", "As", "As", "As", "As", "Al", "Al", "Al", "Al", "Al", "As", "As", "As", "As", "As", "Al", "Al", "Al", "Al", "Al", "As", "As", "As", "As", "As", "Al", "Al", "Al", "Al", "Al", "As", "As", "As", "As", "As", "Al", "Al", "Al", "Al", "Al", "As", "As", "As", "As", "As", "Al", "Al", "Al", "Al", "Al", "As", "As", "As", "As", "As", "Al", "Al", "Al", "Al", "Al", "Hf", "As", "As", "As", "As", "As", "Hf", "Hf", "Hf", "Hf", "Hf", "Hf", "Hf", "Hf", "Hf", "Hf", "Hf", "Hf", "Hf", "Hf", "Hf", "Hf", "Hf", "Hf", "Hf", "Hf", "Hf", "Hf", "Hf", "Hf", "Hf", "Hf", "Hf", "Hf", "Hf", "Hf", "Hf", "Hf", "Hf", "Hf", "Hf", "Hf", "Hf", "Hf", "Hf", "Hf", "Hf", "Hf", "Hf", "Hf", "Hf"], "cartesian_positions_angstrom": [[-7.661, 9.482, -15.623], [-0.085, 5.839, -15.652], [-3.062, 5.008, -15.607], [-8.508, 6.33, -15.565], [-2.209, 8.13, -15.549], [-10.836, 8.422, -15.593], [2.045, 3.473, -15.59], [-1.019, 2.606, -15.575], [-5.175, 7.422, -14.834], [-4.727, 5.11, -13.351], [-7.563, 7.888, -13.321], [0.126, 4.157, -13.158], [-0.689, 0.533, -13.151], [-2.84, 3.128, -13.1], [-6.284, 10.368, -13.028], [-9.763, 9.62, -13.039], [-7.42, 5.259, -12.88], [-2.272, 6.468, -12.836], [-5.092, 7.159, -11.513], [-0.046, 2.282, -11.286], [-0.217, 6.012, -11.121], [-8.146, 10.747, -11.116], [-7.939, 8.071, -10.634], [-5.58, 9.85, -10.321], [-6.865, 5.127, -10.264], [-2.481, 6.055, -9.943], [-2.112, 2.034, -9.867], [1.893, 2.083, -9.823], [-5.924, 7.868, -8.78], [-9.938, 7.942, -8.639], [-2.071, 4.053, -8.506], [1.983, 4.066, -8.432], [-2.02, 7.907, -8.382], [-7.952, 8.01, -7.177], [-11.986, 8.02, -7.134], [-4.047, 8.014, -7.086], [-0.062, 4.051, -7.074], [-4.008, 4.016, -7.038], [0.015, 2.001, -5.71], [-8.035, 6.035, -5.715], [-7.992, 10.015, -5.735], [-0.011, 6.023, -5.648], [-4.04, 6.029, -5.657], [-6.021, 10.034, -4.257], [-2.007, 6.021, -4.257], [-6.021, 6.021, -4.257], [-10.034, 10.034, -4.257], [-2.007, 2.007, -4.257], [-10.034, 8.028, -2.838], [-2.007, 8.028, -2.838], [-6.021, 8.028, -2.838], [2.007, 4.014, -2.838], [-2.007, 4.014, -2.838], [-4.014, 8.028, -1.419], [0.0, 4.014, -1.419], [-4.014, 4.014, -1.419], [-8.028, 8.028, -1.419], [4.014, 4.014, -1.419], [-8.028, 6.021, 0.0], [0.0, 6.021, 0.0], [-4.014, 6.021, 0.0], [-8.028, 10.034, 0.0], [0.0, 2.007, 0.0], [-2.007, 6.021, 1.419], [2.007, 2.007, 1.419], [-2.007, 2.007, 1.419], [-6.021, 6.021, 1.419], [-6.021, 10.034, 1.419], [-2.007, 8.028, 2.838], [2.007, 4.014, 2.838], [-2.007, 4.014, 2.838], [-6.021, 8.028, 2.838], [-10.034, 8.028, 2.838], [0.0, 4.014, 4.257], [-8.028, 8.028, 4.257], [4.014, 4.014, 4.257], [-4.014, 4.014, 4.257], [-4.014, 8.028, 4.257], [-0.012, 6.011, 5.66], [-8.027, 10.037, 5.726], [0.022, 1.995, 5.713], [-4.014, 6.024, 5.659], [-8.043, 6.035, 5.704], [-2.016, 6.032, 7.053], [-2.03, 1.964, 7.057], [-6.005, 6.019, 7.062], [-6.023, 10.067, 7.158], [-10.022, 10.006, 7.176], [-2.194, 4.003, 8.431], [-5.865, 8.015, 8.483], [-5.97, 4.013, 8.49], [2.017, 4.015, 8.532], [-9.961, 8.023, 8.682], [-0.172, 4.074, 9.664], [-7.82, 7.966, 9.858], [-3.905, 7.993, 9.917], [-4.073, 4.07, 10.015], [-10.543, 8.245, 11.122], [2.366, 4.129, 11.163], [-0.043, 5.934, 11.26], [-8.07, 9.952, 11.315], [-7.652, 5.954, 11.357], [0.022, 2.306, 11.458], [-3.898, 6.091, 11.452], [-7.869, 7.802, 13.265], [-3.127, 3.38, 13.327], [-4.621, 8.477, 13.36], [-2.088, 6.42, 13.41], [-5.631, 5.466, 13.408], [-9.958, 10.002, 13.476], [0.063, 4.271, 13.527], [-6.868, 10.87, 13.576], [-0.978, 1.064, 13.805], [-3.641, 5.15, 15.842], [-8.94, 6.389, 15.86], [-5.922, 7.346, 15.848], [-0.4, 6.062, 15.932], [-2.784, 8.195, 15.895], [-8.123, 9.546, 15.965], [-1.396, 2.993, 15.988], [-11.166, 8.676, 16.07], [1.695, 3.705, 16.12], [-5.46, 5.517, 18.434], [-2.327, 6.401, 18.458], [-7.699, 7.724, 18.458], [-4.574, 8.615, 18.454], [-9.896, 9.977, 18.577], [-6.788, 10.846, 18.517], [-0.096, 4.189, 18.558], [-0.992, 1.085, 18.557], [-3.222, 3.312, 18.489], [-2.733, 8.226, 20.983], [-3.639, 5.12, 20.98], [-8.971, 6.438, 20.986], [-5.863, 7.334, 20.982], [-11.205, 8.695, 21.069], [-8.086, 9.567, 21.038], [-1.381, 2.89, 21.061], [1.743, 3.793, 21.141], [-0.508, 5.997, 21.024], [-5.481, 5.488, 23.507], [-2.343, 6.383, 23.517], [-7.675, 7.757, 23.516], [-4.583, 8.611, 23.51], [-9.891, 10.027, 23.644], [-6.756, 10.902, 23.53], [-0.059, 4.183, 23.647], [-0.987, 1.057, 23.672], [-3.214, 3.299, 23.51]]}, "structure_relaxed_in_r2scan": {"lattice_angstrom": [[4.014, 4.014, 0.0], [-12.041, 8.028, 0.0], [-4.905, 4.599, 41.619]], "species": ["Hf", "Hf", "Hf", "Hf", "Hf", "Hf", "Hf", "Hf", "Hf", "As", "As", "Hf", "Hf", "Hf", "Hf", "Hf", "Hf", "Hf", "Hf", "As", "As", "As", "Hf", "Al", "Al", "Al", "Al", "Al", "As", "As", "As", "As", "As", "Al", "Al", "Al", "Al", "Al", "As", "As", "As", "As", "As", "Al", "Al", "Al", "Al", "Al", "As", "As", "As", "As", "As", "Al", "Al", "Al", "Al", "Al", "As", "As", "As", "As", "As", "Al", "Al", "Al", "Al", "Al", "As", "As", "As", "As", "As", "Al", "Al", "Al", "Al", "Al", "As", "As", "As", "As", "As", "Al", "Al", "Al", "Al", "Al", "As", "As", "As", "As", "As", "Al", "Al", "Al", "Al", "Al", "Hf", "As", "As", "As", "As", "As", "Hf", "Hf", "Hf", "Hf", "Hf", "Hf", "Hf", "Hf", "Hf", "Hf", "Hf", "Hf", "Hf", "Hf", "Hf", "Hf", "Hf", "Hf", "Hf", "Hf", "Hf", "Hf", "Hf", "Hf", "Hf", "Hf", "Hf", "Hf", "Hf", "Hf", "Hf", "Hf", "Hf", "Hf", "Hf", "Hf", "Hf", "Hf", "Hf", "Hf", "Hf", "Hf", "Hf", "Hf", "Hf"], "cartesian_positions_angstrom": [[-7.618, 9.504, -15.654], [-0.09, 5.808, -15.651], [-3.058, 5.068, -15.632], [-8.537, 6.385, -15.568], [-2.185, 8.152, -15.551], [-10.875, 8.444, -15.579], [2.03, 3.47, -15.549], [-1.031, 2.599, -15.549], [-5.096, 7.532, -14.71], [-4.741, 5.157, -13.326], [-7.562, 7.937, -13.358], [0.045, 4.106, -13.131], [-0.713, 0.57, -13.126], [-2.927, 3.155, -13.166], [-6.275, 10.409, -13.032], [-9.777, 9.609, -13.008], [-7.397, 5.376, -12.755], [-2.264, 6.478, -12.871], [-5.027, 7.234, -11.527], [-0.052, 2.284, -11.218], [-0.181, 6.003, -11.152], [-8.092, 10.821, -11.102], [-7.941, 8.154, -10.668], [-5.523, 9.851, -10.341], [-6.759, 5.313, -10.148], [-2.478, 6.032, -9.99], [-2.124, 2.013, -9.824], [1.944, 2.059, -9.853], [-5.95, 7.871, -8.746], [-9.914, 7.921, -8.621], [-2.085, 4.053, -8.499], [1.979, 4.029, -8.415], [-2.056, 7.876, -8.371], [-7.951, 8.021, -7.17], [-11.987, 8.016, -7.134], [-4.068, 7.99, -7.069], [-0.069, 4.035, -7.074], [-4.034, 3.998, -7.047], [0.012, 1.992, -5.695], [-8.031, 6.028, -5.706], [-7.996, 10.019, -5.716], [-0.008, 6.013, -5.639], [-4.039, 6.008, -5.642], [-6.021, 10.034, -4.257], [-2.007, 6.021, -4.257], [-6.021, 6.021, -4.257], [-10.034, 10.034, -4.257], [-2.007, 2.007, -4.257], [-10.034, 8.028, -2.838], [-2.007, 8.028, -2.838], [-6.021, 8.028, -2.838], [2.007, 4.014, -2.838], [-2.007, 4.014, -2.838], [-4.014, 8.028, -1.419], [0.0, 4.014, -1.419], [-4.014, 4.014, -1.419], [-8.028, 8.028, -1.419], [4.014, 4.014, -1.419], [-8.028, 6.021, 0.0], [0.0, 6.021, 0.0], [-4.014, 6.021, 0.0], [-8.028, 10.034, 0.0], [0.0, 2.007, 0.0], [-2.007, 6.021, 1.419], [2.007, 2.007, 1.419], [-2.007, 2.007, 1.419], [-6.021, 6.021, 1.419], [-6.021, 10.034, 1.419], [-2.007, 8.028, 2.838], [2.007, 4.014, 2.838], [-2.007, 4.014, 2.838], [-6.021, 8.028, 2.838], [-10.034, 8.028, 2.838], [0.0, 4.014, 4.257], [-8.028, 8.028, 4.257], [4.014, 4.014, 4.257], [-4.014, 4.014, 4.257], [-4.014, 8.028, 4.257], [-0.005, 6.014, 5.645], [-8.03, 10.039, 5.721], [0.029, 1.994, 5.71], [-4.007, 6.026, 5.645], [-8.037, 6.037, 5.684], [-2.004, 6.03, 7.048], [-2.029, 1.958, 7.064], [-6.001, 6.032, 7.056], [-6.011, 10.074, 7.15], [-10.018, 10.016, 7.208], [-2.168, 4.001, 8.413], [-5.847, 8.028, 8.467], [-5.963, 4.023, 8.457], [2.022, 4.034, 8.55], [-9.949, 8.01, 8.68], [-0.169, 4.078, 9.687], [-7.8, 7.971, 9.854], [-3.879, 8.0, 9.908], [-4.057, 4.079, 9.976], [-10.515, 8.21, 11.142], [2.37, 4.119, 11.229], [-0.131, 5.974, 11.235], [-8.042, 9.947, 11.327], [-7.56, 5.958, 11.327], [0.029, 2.268, 11.455], [-3.854, 6.083, 11.437], [-7.878, 7.782, 13.305], [-3.122, 3.399, 13.276], [-4.6, 8.49, 13.32], [-2.076, 6.393, 13.442], [-5.593, 5.46, 13.399], [-9.986, 9.95, 13.501], [0.137, 4.314, 13.469], [-6.957, 10.876, 13.636], [-0.987, 1.078, 13.866], [-3.688, 5.087, 15.792], [-8.925, 6.344, 15.812], [-5.935, 7.364, 15.796], [-0.263, 6.071, 15.88], [-2.833, 8.18, 15.86], [-8.209, 9.484, 15.957], [-1.39, 3.11, 15.914], [-11.185, 8.676, 16.087], [1.657, 3.636, 16.095], [-5.464, 5.52, 18.412], [-2.312, 6.401, 18.411], [-7.702, 7.718, 18.458], [-4.575, 8.601, 18.445], [-9.894, 9.988, 18.594], [-6.795, 10.831, 18.508], [-0.111, 4.173, 18.557], [-1.037, 1.092, 18.519], [-3.217, 3.317, 18.484], [-2.734, 8.197, 20.957], [-3.67, 5.126, 20.937], [-8.992, 6.406, 20.962], [-5.896, 7.291, 20.97], [-11.265, 8.67, 21.028], [-8.114, 9.516, 21.018], [-1.382, 2.842, 21.038], [1.73, 3.797, 21.122], [-0.571, 5.942, 20.991], [-5.496, 5.458, 23.506], [-2.376, 6.372, 23.517], [-7.666, 7.736, 23.508], [-4.576, 8.587, 23.497], [-9.914, 10.013, 23.593], [-6.748, 10.913, 23.493], [-0.058, 4.148, 23.623], [-1.028, 1.01, 23.725], [-3.213, 3.31, 23.464]]}}, {"contact_face": "(10-10)", "contact_strains_percent": [5.3, -5.1], "area_angstrom2": 80.6, "formula": "Al39As46Hf47", "electron_barrier_eV": 0.61, "hole_barrier_eV": 1.38, "interface_energy_J_per_m2": -0.11, "rough_electron_barriers_at_the_semiconductors_upper_and_lower_faces_from_the_field_in_its_middle_eV": [0.39, 0.82], "k_mesh": [6, 2, 1], "largest_force_eV_per_angstrom": 0.093, "relaxation_settled": true, "thickest_mixed_layer_angstrom": 3.3, "contact_atoms": 47, "contact_atoms_over_3.6_angstrom_from_the_semiconductors": 20, "structure_from_the_learned_potential": {"lattice_angstrom": [[4.014, 4.014, 0.0], [-12.041, 8.028, 0.0], [0.257, 1.802, 35.993]], "species": ["Hf", "Hf", "Hf", "Hf", "Hf", "Hf", "Hf", "Hf", "Hf", "Hf", "As", "As", "As", "Hf", "As", "Hf", "As", "Hf", "Al", "Al", "Al", "Al", "As", "As", "As", "As", "As", "Al", "Al", "Al", "Al", "Al", "As", "As", "As", "As", "As", "Al", "Al", "Al", "Al", "Al", "As", "As", "As", "As", "As", "Al", "Al", "Al", "Al", "Al", "As", "As", "As", "As", "As", "Al", "Al", "Al", "Al", "Al", "As", "As", "As", "As", "As", "Al", "Al", "Al", "Al", "Al", "As", "As", "As", "As", "As", "Al", "Al", "Al", "Al", "Al", "As", "As", "As", "As", "As", "Al", "Al", "Al", "Al", "Hf", "As", "Hf", "As", "Hf", "Hf", "As", "Hf", "Al", "As", "As", "Hf", "Hf", "Hf", "As", "Hf", "Hf", "Hf", "Hf", "Hf", "Hf", "Hf", "Hf", "Hf", "Hf", "Hf", "Hf", "Hf", "Hf", "Hf", "Hf", "Hf", "Hf", "Hf", "Hf", "Hf", "Hf", "Hf", "Hf", "Hf", "Hf"], "cartesian_positions_angstrom": [[-2.793, 4.597, -14.151], [-6.192, 5.462, -14.04], [-5.43, 10.064, -13.958], [0.332, 3.915, -13.902], [-8.54, 10.944, -13.693], [-10.466, 8.891, -13.288], [-0.928, 6.732, -13.28], [-7.461, 8.071, -12.907], [-3.936, 7.292, -13.05], [-1.537, 1.855, -12.912], [-4.512, 5.022, -11.814], [-7.847, 5.605, -11.649], [-0.095, 0.291, -11.286], [-1.996, 4.394, -11.254], [0.4, 5.671, -11.209], [1.153, 3.152, -11.156], [-8.856, 9.343, -11.096], [-6.287, 10.418, -10.871], [-2.124, 7.265, -10.731], [-6.037, 6.138, -9.956], [-1.119, 2.066, -9.689], [1.577, 1.77, -8.952], [-6.033, 8.28, -8.815], [-2.02, 4.176, -8.58], [-6.031, 4.165, -8.499], [2.023, 4.11, -8.375], [-10.015, 7.566, -8.363], [-4.111, 8.068, -7.209], [-7.921, 7.958, -7.161], [-3.984, 4.057, -7.126], [-0.068, 4.117, -7.08], [-7.997, 11.937, -6.977], [0.008, 2.027, -5.71], [-8.004, 5.991, -5.693], [-8.038, 9.919, -5.646], [-0.009, 6.091, -5.662], [-4.024, 6.074, -5.73], [-6.021, 10.034, -4.257], [-2.007, 6.021, -4.257], [-6.021, 6.021, -4.257], [-10.034, 10.034, -4.257], [-2.007, 2.007, -4.257], [-10.034, 8.028, -2.838], [-2.007, 8.028, -2.838], [-6.021, 8.028, -2.838], [2.007, 4.014, -2.838], [-2.007, 4.014, -2.838], [-4.014, 8.028, -1.419], [0.0, 4.014, -1.419], [-4.014, 4.014, -1.419], [-8.028, 8.028, -1.419], [4.014, 4.014, -1.419], [-8.028, 6.021, 0.0], [0.0, 6.021, 0.0], [-4.014, 6.021, 0.0], [-8.028, 10.034, 0.0], [0.0, 2.007, 0.0], [-2.007, 6.021, 1.419], [2.007, 2.007, 1.419], [-2.007, 2.007, 1.419], [-6.021, 6.021, 1.419], [-6.021, 10.034, 1.419], [-2.007, 8.028, 2.838], [2.007, 4.014, 2.838], [-2.007, 4.014, 2.838], [-6.021, 8.028, 2.838], [-10.034, 8.028, 2.838], [0.0, 4.014, 4.257], [-8.028, 8.028, 4.257], [4.014, 4.014, 4.257], [-4.014, 4.014, 4.257], [-4.014, 8.028, 4.257], [-0.016, 6.029, 5.665], [-8.012, 10.025, 5.728], [0.013, 1.987, 5.654], [-4.04, 6.026, 5.679], [-8.025, 6.036, 5.759], [-2.002, 1.956, 7.005], [-2.035, 5.998, 7.041], [-10.053, 9.997, 7.098], [-5.983, 6.088, 7.159], [-6.028, 10.097, 7.207], [-1.863, 3.96, 8.41], [2.022, 3.998, 8.442], [-2.015, 7.978, 8.489], [-10.142, 8.095, 8.701], [-5.9, 8.086, 8.764], [-3.907, 3.89, 9.642], [-7.825, 5.105, 9.802], [-8.005, 8.969, 9.778], [0.098, 4.034, 9.904], [3.755, 3.967, 10.416], [-4.083, 5.945, 10.971], [-9.568, 6.887, 11.177], [0.024, 5.987, 11.454], [-6.55, 7.098, 11.585], [-5.962, 3.935, 11.672], [-0.394, 2.293, 11.592], [-2.302, 4.267, 12.126], [-7.875, 9.693, 12.203], [-4.433, 8.749, 12.362], [2.116, 3.079, 12.381], [-11.051, 8.374, 13.29], [-2.027, 1.45, 13.578], [-4.109, 6.426, 13.73], [-8.426, 7.626, 13.742], [-0.995, 6.393, 14.015], [-6.108, 9.266, 14.424], [0.118, 3.325, 14.364], [-6.818, 5.284, 14.53], [-8.98, 10.392, 14.844], [-2.739, 4.082, 14.972], [0.601, 5.52, 16.508], [-0.156, 0.884, 16.236], [-2.59, 6.516, 16.631], [-5.748, 7.17, 16.619], [-8.964, 7.842, 16.406], [-4.593, 4.42, 17.328], [-1.357, 3.494, 17.548], [-7.871, 5.215, 17.432], [-7.133, 10.052, 17.365], [1.875, 2.775, 17.484], [-0.903, 6.004, 19.255], [-1.756, 1.062, 19.387], [-4.215, 6.773, 19.284], [-7.492, 7.635, 19.22], [-10.649, 8.459, 19.311], [-6.265, 4.84, 20.098], [-2.934, 3.973, 20.12], [-5.407, 9.582, 20.128], [-8.464, 10.348, 20.297], [0.1, 3.194, 20.282]]}, "structure_relaxed_in_r2scan": {"lattice_angstrom": [[4.014, 4.014, 0.0], [-12.041, 8.028, 0.0], [0.251, 1.781, 36.013]], "species": ["Hf", "Hf", "Hf", "Hf", "Hf", "Hf", "Hf", "Hf", "Hf", "Hf", "As", "As", "As", "Hf", "As", "Hf", "As", "Hf", "Al", "Al", "Al", "Al", "As", "As", "As", "As", "As", "Al", "Al", "Al", "Al", "Al", "As", "As", "As", "As", "As", "Al", "Al", "Al", "Al", "Al", "As", "As", "As", "As", "As", "Al", "Al", "Al", "Al", "Al", "As", "As", "As", "As", "As", "Al", "Al", "Al", "Al", "Al", "As", "As", "As", "As", "As", "Al", "Al", "Al", "Al", "Al", "As", "As", "As", "As", "As", "Al", "Al", "Al", "Al", "Al", "As", "As", "As", "As", "As", "Al", "Al", "Al", "Al", "Hf", "As", "Hf", "As", "Hf", "Hf", "As", "Hf", "Al", "As", "As", "Hf", "Hf", "Hf", "As", "Hf", "Hf", "Hf", "Hf", "Hf", "Hf", "Hf", "Hf", "Hf", "Hf", "Hf", "Hf", "Hf", "Hf", "Hf", "Hf", "Hf", "Hf", "Hf", "Hf", "Hf", "Hf", "Hf", "Hf", "Hf", "Hf"], "cartesian_positions_angstrom": [[-2.781, 4.56, -14.156], [-6.2, 5.523, -14.022], [-5.391, 9.982, -13.966], [0.35, 4.002, -13.858], [-8.598, 10.98, -13.706], [-10.479, 8.88, -13.281], [-0.974, 6.764, -13.293], [-7.534, 8.08, -12.911], [-3.9, 7.258, -13.037], [-1.45, 1.906, -12.867], [-4.49, 5.03, -11.74], [-7.884, 5.582, -11.629], [-0.07, 0.32, -11.26], [-1.925, 4.446, -11.26], [0.434, 5.683, -11.269], [1.144, 3.175, -11.135], [-8.878, 9.398, -11.087], [-6.29, 10.46, -10.862], [-2.156, 7.372, -10.746], [-6.066, 6.151, -9.966], [-1.142, 2.078, -9.691], [1.544, 1.725, -8.936], [-6.037, 8.29, -8.835], [-2.024, 4.182, -8.554], [-6.055, 4.192, -8.476], [2.042, 4.094, -8.388], [-10.004, 7.542, -8.316], [-4.127, 8.066, -7.201], [-7.908, 7.967, -7.159], [-3.993, 4.044, -7.129], [-0.058, 4.093, -7.096], [-8.004, 11.941, -6.971], [0.009, 2.023, -5.688], [-8.005, 5.996, -5.681], [-8.034, 9.922, -5.633], [-0.01, 6.07, -5.661], [-4.028, 6.065, -5.716], [-6.021, 10.034, -4.257], [-2.007, 6.021, -4.257], [-6.021, 6.021, -4.257], [-10.034, 10.034, -4.257], [-2.007, 2.007, -4.257], [-10.034, 8.028, -2.838], [-2.007, 8.028, -2.838], [-6.021, 8.028, -2.838], [2.007, 4.014, -2.838], [-2.007, 4.014, -2.838], [-4.014, 8.028, -1.419], [0.0, 4.014, -1.419], [-4.014, 4.014, -1.419], [-8.028, 8.028, -1.419], [4.014, 4.014, -1.419], [-8.028, 6.021, 0.0], [0.0, 6.021, 0.0], [-4.014, 6.021, 0.0], [-8.028, 10.034, 0.0], [0.0, 2.007, 0.0], [-2.007, 6.021, 1.419], [2.007, 2.007, 1.419], [-2.007, 2.007, 1.419], [-6.021, 6.021, 1.419], [-6.021, 10.034, 1.419], [-2.007, 8.028, 2.838], [2.007, 4.014, 2.838], [-2.007, 4.014, 2.838], [-6.021, 8.028, 2.838], [-10.034, 8.028, 2.838], [0.0, 4.014, 4.257], [-8.028, 8.028, 4.257], [4.014, 4.014, 4.257], [-4.014, 4.014, 4.257], [-4.014, 8.028, 4.257], [-0.005, 6.029, 5.665], [-8.016, 10.033, 5.712], [0.032, 1.99, 5.65], [-4.038, 6.024, 5.663], [-8.026, 6.041, 5.72], [-1.979, 1.966, 7.018], [-2.035, 6.013, 7.044], [-10.04, 9.991, 7.123], [-5.998, 6.082, 7.139], [-6.017, 10.111, 7.181], [-1.881, 3.978, 8.406], [2.002, 3.999, 8.441], [-2.045, 8.002, 8.485], [-10.16, 8.082, 8.684], [-5.908, 8.103, 8.642], [-3.93, 3.9, 9.618], [-7.888, 5.051, 9.823], [-7.994, 8.913, 9.743], [0.073, 4.068, 9.903], [3.742, 3.972, 10.414], [-4.039, 5.975, 10.95], [-9.519, 6.853, 11.213], [0.032, 6.072, 11.384], [-6.492, 7.15, 11.55], [-5.934, 4.044, 11.708], [-0.32, 2.287, 11.61], [-2.179, 4.331, 12.058], [-7.825, 9.686, 12.184], [-4.408, 8.726, 12.398], [2.235, 3.068, 12.42], [-11.068, 8.246, 13.365], [-2.062, 1.464, 13.474], [-4.098, 6.379, 13.715], [-8.385, 7.616, 13.717], [-0.984, 6.419, 13.978], [-6.098, 9.272, 14.378], [0.16, 3.248, 14.382], [-6.793, 5.229, 14.576], [-8.953, 10.296, 14.862], [-2.74, 4.033, 14.931], [0.597, 5.49, 16.512], [-0.288, 0.851, 16.251], [-2.562, 6.422, 16.587], [-5.792, 7.26, 16.646], [-8.983, 7.741, 16.404], [-4.639, 4.419, 17.246], [-1.397, 3.521, 17.563], [-7.749, 5.146, 17.486], [-7.238, 10.08, 17.441], [1.81, 2.659, 17.464], [-0.994, 6.09, 19.248], [-1.747, 1.05, 19.317], [-4.222, 6.678, 19.302], [-7.556, 7.629, 19.19], [-10.704, 8.476, 19.394], [-6.362, 4.861, 20.177], [-2.923, 3.92, 20.118], [-5.475, 9.567, 20.026], [-8.524, 10.339, 20.317], [0.079, 3.261, 20.284]]}}, {"contact_face": "(0001)", "contact_strains_percent": [5.2, -5.7], "area_angstrom2": 96.7, "formula": "Al48As55Hf78", "electron_barrier_eV": 0.56, "hole_barrier_eV": 1.43, "interface_energy_J_per_m2": -0.1, "rough_electron_barriers_at_the_semiconductors_upper_and_lower_faces_from_the_field_in_its_middle_eV": [0.74, 0.38], "k_mesh": [4, 2, 1], "largest_force_eV_per_angstrom": 0.056, "relaxation_settled": true, "thickest_mixed_layer_angstrom": 3.3, "contact_atoms": 78, "contact_atoms_over_3.6_angstrom_from_the_semiconductors": 43, "structure_from_the_learned_potential": {"lattice_angstrom": [[8.028, 0.0, 0.0], [0.0, 12.041, 0.0], [-2.834, -0.371, 41.45]], "species": ["Hf", "Hf", "Hf", "Hf", "Hf", "Hf", "Hf", "Hf", "Hf", "Hf", "Hf", "As", "As", "As", "Hf", "Hf", "Hf", "Hf", "Hf", "Hf", "Hf", "Hf", "As", "As", "As", "As", "Hf", "Hf", "Hf", "Al", "Al", "Al", "Al", "Al", "Al", "As", "As", "As", "As", "As", "As", "Al", "Al", "Al", "Al", "Al", "Al", "As", "As", "As", "As", "As", "As", "Al", "Al", "Al", "Al", "Al", "Al", "As", "As", "As", "As", "As", "As", "Al", "Al", "Al", "Al", "Al", "Al", "As", "As", "As", "As", "As", "As", "Al", "Al", "Al", "Al", "Al", "Al", "As", "As", "As", "As", "As", "As", "Al", "Al", "Al", "Al", "Al", "Al", "As", "As", "As", "As", "As", "As", "Al", "Al", "Al", "Al", "Al", "Al", "As", "As", "As", "As", "As", "As", "Al", "Al", "Al", "Al", "Hf", "Hf", "Al", "Al", "As", "As", "As", "As", "As", "Hf", "Hf", "Hf", "Hf", "Hf", "Hf", "Hf", "Hf", "Hf", "Hf", "As", "Hf", "Hf", "Hf", "Hf", "Hf", "Hf", "Hf", "Hf", "Hf", "Hf", "Hf", "Hf", "Hf", "Hf", "Hf", "Hf", "Hf", "Hf", "Hf", "Hf", "Hf", "Hf", "Hf", "Hf", "Hf", "Hf", "Hf", "Hf", "Hf", "Hf", "Hf", "Hf", "Hf", "Hf", "Hf", "Hf", "Hf", "Hf", "Hf", "Hf", "Hf", "Hf", "Hf", "Hf"], "cartesian_positions_angstrom": [[3.114, 10.874, -15.826], [3.769, 2.144, -15.792], [0.923, 1.206, -15.802], [5.986, 0.192, -15.705], [5.404, 8.925, -15.636], [1.594, 4.244, -15.509], [0.162, 10.093, -15.547], [6.58, 3.457, -15.552], [7.396, 6.461, -15.454], [4.362, 5.823, -15.476], [2.126, 7.905, -15.101], [3.802, 0.337, -13.727], [3.986, 3.811, -13.69], [7.912, 0.157, -13.608], [7.74, 8.27, -13.042], [4.422, 7.912, -13.077], [2.005, 10.445, -13.032], [5.77, 10.66, -13.007], [2.152, 5.714, -12.913], [1.902, 2.159, -12.888], [6.304, 5.115, -12.836], [5.831, 1.908, -12.831], [7.851, 2.93, -11.343], [0.098, 6.421, -11.182], [3.909, 9.775, -11.161], [4.173, 6.2, -11.098], [7.916, 11.972, -10.933], [3.928, 3.526, -10.891], [3.845, 0.428, -10.903], [6.379, 9.642, -10.395], [1.551, 9.788, -10.21], [1.72, 2.049, -9.999], [6.05, 1.96, -9.92], [2.044, 6.048, -9.775], [6.199, 6.013, -9.724], [6.04, 11.837, -8.714], [1.917, 11.938, -8.703], [2.064, 3.991, -8.486], [6.085, 8.079, -8.481], [2.013, 8.081, -8.466], [5.946, 3.959, -8.458], [3.998, 12.02, -7.215], [7.981, -0.023, -7.126], [4.047, 8.091, -7.117], [8.02, 3.993, -7.094], [0.027, 8.029, -7.054], [4.004, 4.018, -6.982], [4.01, 1.952, -5.712], [4.012, 6.076, -5.684], [4.015, 10.074, -5.71], [8.027, 1.984, -5.714], [8.026, 6.001, -5.686], [8.032, 10.039, -5.678], [6.021, 10.034, -4.257], [6.021, 2.007, -4.257], [6.021, 6.021, -4.257], [2.007, 10.034, -4.257], [2.007, 2.007, -4.257], [2.007, 6.021, -4.257], [6.021, 0.0, -2.838], [6.021, 4.014, -2.838], [6.021, 8.028, -2.838], [2.007, 12.041, -2.838], [2.007, 4.014, -2.838], [2.007, 8.028, -2.838], [0.0, 8.028, -1.419], [0.0, 0.0, -1.419], [0.0, 4.014, -1.419], [4.014, 8.028, -1.419], [4.014, 0.0, -1.419], [4.014, 4.014, -1.419], [0.0, 10.034, 0.0], [0.0, 2.007, 0.0], [0.0, 6.021, 0.0], [4.014, 10.034, 0.0], [4.014, 2.007, 0.0], [4.014, 6.021, 0.0], [2.007, 6.021, 1.419], [2.007, 10.034, 1.419], [2.007, 2.007, 1.419], [6.021, 6.021, 1.419], [6.021, 10.034, 1.419], [6.021, 2.007, 1.419], [2.007, 8.028, 2.838], [2.007, 0.0, 2.838], [2.007, 4.014, 2.838], [6.021, 8.028, 2.838], [6.021, 0.0, 2.838], [6.021, 4.014, 2.838], [4.014, 4.014, 4.257], [4.014, 8.028, 4.257], [4.014, 0.0, 4.257], [8.028, 4.014, 4.257], [8.028, 8.028, 4.257], [8.028, 0.0, 4.257], [4.008, 6.022, 5.69], [4.051, 10.018, 5.68], [4.01, 2.019, 5.728], [8.027, 6.011, 5.687], [8.076, 10.042, 5.662], [7.999, 2.006, 5.712], [6.076, 9.941, 7.041], [2.049, 9.946, 7.08], [1.977, 2.056, 7.117], [6.018, 5.989, 7.092], [2.006, 6.063, 7.118], [6.014, 2.03, 7.166], [2.152, 12.037, 8.428], [1.64, 8.036, 8.476], [6.138, 11.947, 8.531], [1.751, 4.03, 8.54], [5.945, 4.062, 8.629], [6.027, 7.944, 8.649], [3.73, 8.035, 9.576], [0.227, 12.002, 9.882], [3.75, 3.958, 9.904], [4.084, 0.124, 9.93], [6.185, 9.935, 10.461], [0.888, 4.501, 11.081], [6.1, 4.682, 11.011], [7.299, 7.217, 11.056], [3.026, 6.234, 11.122], [0.62, 9.805, 11.171], [3.704, 10.015, 11.172], [0.406, 1.899, 11.268], [4.538, 2.005, 11.458], [4.517, 7.889, 12.799], [7.866, 11.912, 12.967], [3.93, 4.526, 12.974], [4.956, 11.581, 13.073], [6.607, 2.595, 13.159], [2.431, 1.713, 13.107], [1.602, 6.894, 13.33], [2.16, 10.082, 13.347], [7.237, 8.956, 13.346], [6.815, 5.736, 13.358], [1.078, 4.052, 13.763], [4.653, 6.302, 15.545], [5.233, 9.604, 15.562], [3.131, 11.918, 15.568], [3.878, 2.968, 15.663], [6.094, 0.769, 15.65], [0.24, 10.613, 15.749], [0.829, 1.877, 15.691], [2.447, 8.371, 15.823], [7.582, 7.386, 15.868], [6.804, 4.098, 15.897], [1.749, 5.333, 16.002], [2.099, 10.294, 18.235], [7.156, 9.21, 18.279], [4.289, 8.052, 18.219], [2.782, 1.537, 18.228], [7.903, 0.423, 18.242], [4.975, 11.366, 18.209], [3.618, 4.832, 18.263], [0.624, 3.686, 18.282], [5.694, 2.556, 18.248], [1.34, 7.084, 18.392], [6.488, 5.924, 18.347], [0.264, 10.615, 20.748], [5.358, 9.567, 20.762], [2.481, 8.472, 20.809], [0.99, 1.914, 20.773], [6.077, 0.802, 20.761], [3.173, 11.773, 20.731], [1.723, 5.182, 20.835], [6.828, 4.088, 20.822], [3.907, 3.023, 20.774], [7.545, 7.353, 20.887], [4.651, 6.27, 20.823], [2.115, 10.277, 23.263], [7.162, 9.141, 23.282], [4.307, 8.048, 23.347], [2.848, 1.563, 23.269], [7.925, 0.394, 23.208], [4.991, 11.335, 23.274], [3.502, 4.868, 23.374], [0.62, 3.746, 23.35], [5.716, 2.705, 23.329], [1.349, 7.082, 23.334], [6.505, 5.886, 23.487]]}, "structure_relaxed_in_r2scan": {"lattice_angstrom": [[8.028, 0.0, 0.0], [0.0, 12.041, 0.0], [-2.955, -0.323, 41.406]], "species": ["Hf", "Hf", "Hf", "Hf", "Hf", "Hf", "Hf", "Hf", "Hf", "Hf", "Hf", "As", "As", "As", "Hf", "Hf", "Hf", "Hf", "Hf", "Hf", "Hf", "Hf", "As", "As", "As", "As", "Hf", "Hf", "Hf", "Al", "Al", "Al", "Al", "Al", "Al", "As", "As", "As", "As", "As", "As", "Al", "Al", "Al", "Al", "Al", "Al", "As", "As", "As", "As", "As", "As", "Al", "Al", "Al", "Al", "Al", "Al", "As", "As", "As", "As", "As", "As", "Al", "Al", "Al", "Al", "Al", "Al", "As", "As", "As", "As", "As", "As", "Al", "Al", "Al", "Al", "Al", "Al", "As", "As", "As", "As", "As", "As", "Al", "Al", "Al", "Al", "Al", "Al", "As", "As", "As", "As", "As", "As", "Al", "Al", "Al", "Al", "Al", "Al", "As", "As", "As", "As", "As", "As", "Al", "Al", "Al", "Al", "Hf", "Hf", "Al", "Al", "As", "As", "As", "As", "As", "Hf", "Hf", "Hf", "Hf", "Hf", "Hf", "Hf", "Hf", "Hf", "Hf", "As", "Hf", "Hf", "Hf", "Hf", "Hf", "Hf", "Hf", "Hf", "Hf", "Hf", "Hf", "Hf", "Hf", "Hf", "Hf", "Hf", "Hf", "Hf", "Hf", "Hf", "Hf", "Hf", "Hf", "Hf", "Hf", "Hf", "Hf", "Hf", "Hf", "Hf", "Hf", "Hf", "Hf", "Hf", "Hf", "Hf", "Hf", "Hf", "Hf", "Hf", "Hf", "Hf", "Hf", "Hf"], "cartesian_positions_angstrom": [[3.191, 10.789, -15.816], [3.849, 2.236, -15.824], [1.046, 1.108, -15.78], [6.003, 0.18, -15.75], [5.446, 8.845, -15.612], [1.712, 4.336, -15.547], [0.192, 10.037, -15.565], [6.758, 3.426, -15.501], [7.48, 6.432, -15.476], [4.513, 5.794, -15.523], [2.158, 7.805, -15.166], [3.696, 0.416, -13.79], [4.025, 3.879, -13.693], [7.838, 0.146, -13.644], [7.705, 8.296, -13.031], [4.386, 7.923, -13.052], [1.982, 10.473, -13.062], [5.685, 10.66, -13.015], [2.098, 5.685, -12.882], [1.855, 2.301, -12.883], [6.466, 4.974, -12.809], [5.763, 1.926, -12.856], [7.774, 2.821, -11.238], [0.064, 6.448, -11.152], [3.853, 9.795, -11.159], [4.213, 6.194, -11.111], [7.845, 11.944, -10.979], [3.9, 3.557, -10.897], [3.744, 0.449, -10.984], [6.355, 9.57, -10.456], [1.54, 9.847, -10.173], [1.731, 2.084, -9.965], [5.894, 1.911, -9.878], [2.054, 6.036, -9.801], [6.178, 5.995, -9.684], [6.082, 11.804, -8.658], [1.904, 11.967, -8.667], [2.031, 4.012, -8.448], [6.065, 8.082, -8.474], [2.011, 8.082, -8.482], [5.953, 3.935, -8.416], [4.022, 12.031, -7.247], [7.992, -0.012, -7.106], [4.03, 8.098, -7.119], [8.01, 4.002, -7.07], [0.024, 8.033, -7.073], [3.996, 4.026, -6.977], [4.008, 1.947, -5.708], [4.01, 6.084, -5.668], [4.013, 10.09, -5.703], [8.03, 1.99, -5.685], [8.024, 6.014, -5.67], [8.034, 10.041, -5.667], [6.021, 10.034, -4.257], [6.021, 2.007, -4.257], [6.021, 6.021, -4.257], [2.007, 10.034, -4.257], [2.007, 2.007, -4.257], [2.007, 6.021, -4.257], [6.021, 0.0, -2.838], [6.021, 4.014, -2.838], [6.021, 8.028, -2.838], [2.007, 12.041, -2.838], [2.007, 4.014, -2.838], [2.007, 8.028, -2.838], [0.0, 8.028, -1.419], [0.0, 0.0, -1.419], [0.0, 4.014, -1.419], [4.014, 8.028, -1.419], [4.014, 0.0, -1.419], [4.014, 4.014, -1.419], [0.0, 10.034, 0.0], [0.0, 2.007, 0.0], [0.0, 6.021, 0.0], [4.014, 10.034, 0.0], [4.014, 2.007, 0.0], [4.014, 6.021, 0.0], [2.007, 6.021, 1.419], [2.007, 10.034, 1.419], [2.007, 2.007, 1.419], [6.021, 6.021, 1.419], [6.021, 10.034, 1.419], [6.021, 2.007, 1.419], [2.007, 8.028, 2.838], [2.007, 0.0, 2.838], [2.007, 4.014, 2.838], [6.021, 8.028, 2.838], [6.021, 0.0, 2.838], [6.021, 4.014, 2.838], [4.014, 4.014, 4.257], [4.014, 8.028, 4.257], [4.014, 0.0, 4.257], [8.028, 4.014, 4.257], [8.028, 8.028, 4.257], [8.028, 0.0, 4.257], [4.011, 6.025, 5.674], [4.067, 10.02, 5.671], [4.01, 2.017, 5.7], [8.028, 6.013, 5.684], [8.092, 10.042, 5.654], [8.007, 2.006, 5.687], [6.099, 9.948, 7.054], [2.07, 9.956, 7.092], [1.981, 2.065, 7.115], [6.011, 5.978, 7.102], [2.018, 6.063, 7.131], [6.016, 2.041, 7.142], [2.148, 12.052, 8.424], [1.726, 8.04, 8.498], [6.119, 11.965, 8.49], [1.743, 4.037, 8.528], [5.891, 4.038, 8.592], [6.11, 7.958, 8.644], [3.822, 8.013, 9.626], [0.197, 12.016, 9.861], [3.746, 3.947, 9.941], [4.079, 0.122, 9.942], [6.179, 9.973, 10.5], [0.958, 4.486, 11.102], [6.141, 4.635, 10.975], [7.201, 7.236, 11.082], [3.003, 6.251, 11.149], [0.63, 9.841, 11.156], [3.674, 10.021, 11.162], [0.422, 1.902, 11.24], [4.583, 1.963, 11.458], [4.527, 7.897, 12.808], [7.846, 11.925, 12.95], [4.023, 4.466, 12.922], [4.929, 11.54, 13.109], [6.654, 2.605, 13.174], [2.446, 1.67, 13.067], [1.624, 6.879, 13.334], [2.156, 10.084, 13.338], [7.256, 8.988, 13.344], [6.861, 5.702, 13.352], [1.145, 3.991, 13.781], [4.632, 6.331, 15.534], [5.254, 9.607, 15.574], [3.11, 11.869, 15.625], [3.791, 2.94, 15.643], [6.048, 0.813, 15.667], [0.202, 10.623, 15.747], [0.782, 1.833, 15.682], [2.439, 8.437, 15.797], [7.573, 7.395, 15.825], [6.686, 4.065, 15.899], [1.676, 5.356, 16.017], [2.096, 10.306, 18.255], [7.13, 9.196, 18.281], [4.269, 8.07, 18.189], [2.754, 1.518, 18.235], [7.884, 0.43, 18.266], [4.971, 11.372, 18.231], [3.637, 4.816, 18.191], [0.616, 3.644, 18.239], [5.662, 2.514, 18.244], [1.343, 7.14, 18.371], [6.498, 5.966, 18.31], [0.214, 10.604, 20.73], [5.314, 9.559, 20.743], [2.451, 8.505, 20.788], [0.962, 1.957, 20.787], [6.034, 0.817, 20.787], [3.116, 11.794, 20.745], [1.711, 5.229, 20.768], [6.802, 4.12, 20.761], [3.886, 3.054, 20.756], [7.511, 7.376, 20.866], [4.614, 6.286, 20.754], [2.095, 10.213, 23.253], [7.11, 9.115, 23.28], [4.265, 7.998, 23.319], [2.879, 1.613, 23.275], [7.96, 0.351, 23.21], [4.976, 11.326, 23.26], [3.507, 4.853, 23.356], [0.627, 3.856, 23.292], [5.77, 2.726, 23.344], [1.326, 7.079, 23.306], [6.444, 5.898, 23.422]]}}, {"contact_face": "(10-10)", "contact_strains_percent": [6.5, -6.2], "area_angstrom2": 64.4, "formula": "Al32As36Hf41", "electron_barrier_eV": 0.81, "hole_barrier_eV": 1.18, "interface_energy_J_per_m2": -0.11, "rough_electron_barriers_at_the_semiconductors_upper_and_lower_faces_from_the_field_in_its_middle_eV": [0.9, 0.73], "k_mesh": [6, 2, 1], "largest_force_eV_per_angstrom": 0.059, "relaxation_settled": true, "thickest_mixed_layer_angstrom": 3.6, "contact_atoms": 41, "contact_atoms_over_3.6_angstrom_from_the_semiconductors": 14, "structure_from_the_learned_potential": {"lattice_angstrom": [[4.014, 4.014, 0.0], [-8.028, 8.028, 0.0], [3.188, -4.453, 37.188]], "species": ["Hf", "Hf", "Hf", "Hf", "As", "Hf", "Hf", "Hf", "Hf", "Hf", "Hf", "Hf", "As", "As", "Al", "As", "Hf", "Hf", "Al", "Al", "Al", "As", "As", "As", "As", "Al", "Al", "Al", "Al", "As", "As", "As", "As", "Al", "Al", "Al", "Al", "As", "As", "As", "As", "Al", "Al", "Al", "Al", "As", "As", "As", "As", "Al", "Al", "Al", "Al", "As", "As", "As", "As", "Al", "Al", "Al", "Al", "As", "As", "As", "As", "Al", "Al", "Al", "Al", "As", "As", "As", "As", "Al", "Al", "Al", "Hf", "Hf", "As", "Al", "Hf", "Hf", "Hf", "As", "Hf", "Hf", "As", "Hf", "As", "Hf", "Hf", "Hf", "Hf", "Hf", "Hf", "Hf", "Hf", "Hf", "Hf", "Hf", "Hf", "Hf", "Hf", "Hf", "Hf", "Hf", "Hf", "Hf", "Hf"], "cartesian_positions_angstrom": [[0.082, 4.635, -15.794], [-6.114, 6.781, -15.808], [2.919, 3.32, -15.409], [-3.173, 5.985, -15.539], [-1.846, 4.372, -13.876], [-0.247, 6.841, -13.86], [-2.594, 8.683, -13.811], [-1.297, 1.727, -13.714], [-5.831, 8.679, -13.581], [0.964, 3.482, -13.007], [-4.203, 11.086, -12.54], [-3.873, 5.903, -12.521], [-4.087, 8.473, -11.481], [0.61, 5.764, -11.483], [-1.479, 7.432, -11.385], [0.013, 1.578, -11.27], [-1.605, 4.108, -11.258], [-6.106, 6.232, -10.42], [-5.78, 10.162, -10.198], [-3.225, 5.985, -9.792], [2.175, 5.788, -9.585], [-2.01, 8.075, -8.729], [-6.034, 8.149, -8.591], [-2.001, 4.029, -8.522], [1.998, 3.807, -8.349], [-4.033, 8.039, -7.194], [-0.086, 8.013, -7.16], [-7.961, 8.016, -7.066], [-0.02, 4.027, -7.007], [-0.016, 1.996, -5.658], [-0.009, 6.06, -5.678], [-4.014, 6.024, -5.742], [-3.983, 10.004, -5.687], [-2.007, 10.034, -4.257], [2.007, 2.007, -4.257], [-2.007, 2.007, -4.257], [-2.007, 6.021, -4.257], [-6.021, 8.028, -2.838], [2.007, 4.014, -2.838], [-2.007, 4.014, -2.838], [-2.007, 8.028, -2.838], [0.0, 8.028, -1.419], [-4.014, 8.028, -1.419], [0.0, 0.0, -1.419], [0.0, 4.014, -1.419], [-4.014, 6.021, 0.0], [-4.014, 10.034, 0.0], [0.0, 2.007, 0.0], [0.0, 6.021, 0.0], [-2.007, 2.007, 1.419], [-2.007, 6.021, 1.419], [-2.007, 10.034, 1.419], [2.007, 2.007, 1.419], [-2.007, 4.014, 2.838], [-2.007, 8.028, 2.838], [-6.021, 8.028, 2.838], [2.007, 4.014, 2.838], [0.0, 0.0, 4.257], [0.0, 4.014, 4.257], [-4.014, 4.014, 4.257], [-4.014, 8.028, 4.257], [0.041, 2.034, 5.673], [-0.036, 6.023, 5.715], [-4.044, 5.995, 5.669], [-3.994, 10.03, 5.7], [2.032, 5.99, 7.037], [-2.082, 6.029, 7.105], [-1.989, 9.979, 7.145], [2.031, 2.043, 7.144], [-5.774, 8.005, 8.428], [-2.252, 3.956, 8.486], [2.26, 4.1, 8.544], [-2.364, 7.97, 8.699], [0.003, 4.095, 9.414], [-6.904, 7.327, 10.498], [0.708, 6.404, 10.54], [-2.294, 5.806, 10.538], [-4.28, 8.727, 10.605], [0.74, 1.928, 10.663], [-1.04, 8.418, 10.776], [2.476, 4.243, 11.424], [-0.514, 3.739, 12.178], [-5.038, 6.428, 12.542], [-4.054, 10.553, 12.858], [-6.537, 9.072, 13.133], [0.252, 6.902, 13.239], [-2.321, 5.484, 13.2], [-2.815, 8.13, 13.283], [-1.259, 1.856, 13.883], [2.11, 3.491, 14.919], [-0.934, 4.32, 15.241], [-2.848, 10.431, 15.276], [-4.033, 5.302, 15.293], [1.139, 6.297, 16.165], [0.294, 1.322, 16.119], [-1.862, 7.253, 16.101], [-4.818, 8.328, 15.922], [0.621, 3.835, 17.831], [-4.491, 10.853, 17.817], [-2.449, 4.825, 17.926], [-5.471, 5.898, 17.975], [-0.404, 6.816, 18.827], [-1.323, 1.808, 18.81], [-3.314, 7.739, 18.858], [-6.42, 8.81, 18.862], [-0.974, 4.321, 20.602], [2.013, 3.439, 20.61], [-4.183, 5.225, 20.845], [-3.1, 10.487, 20.707]]}, "structure_relaxed_in_r2scan": {"lattice_angstrom": [[4.014, 4.014, 0.0], [-8.028, 8.028, 0.0], [3.159, -4.301, 37.266]], "species": ["Hf", "Hf", "Hf", "Hf", "As", "Hf", "Hf", "Hf", "Hf", "Hf", "Hf", "Hf", "As", "As", "Al", "As", "Hf", "Hf", "Al", "Al", "Al", "As", "As", "As", "As", "Al", "Al", "Al", "Al", "As", "As", "As", "As", "Al", "Al", "Al", "Al", "As", "As", "As", "As", "Al", "Al", "Al", "Al", "As", "As", "As", "As", "Al", "Al", "Al", "Al", "As", "As", "As", "As", "Al", "Al", "Al", "Al", "As", "As", "As", "As", "Al", "Al", "Al", "Al", "As", "As", "As", "As", "Al", "Al", "Al", "Hf", "Hf", "As", "Al", "Hf", "Hf", "Hf", "As", "Hf", "Hf", "As", "Hf", "As", "Hf", "Hf", "Hf", "Hf", "Hf", "Hf", "Hf", "Hf", "Hf", "Hf", "Hf", "Hf", "Hf", "Hf", "Hf", "Hf", "Hf", "Hf", "Hf", "Hf"], "cartesian_positions_angstrom": [[0.167, 4.684, -15.778], [-5.989, 6.864, -15.77], [3.019, 3.112, -15.261], [-3.074, 6.036, -15.473], [-1.8, 4.38, -13.836], [-0.223, 6.87, -13.809], [-2.636, 8.715, -13.811], [-1.329, 1.679, -13.749], [-5.773, 8.625, -13.439], [0.947, 3.451, -13.029], [-4.18, 11.106, -12.399], [-3.89, 5.914, -12.558], [-4.032, 8.471, -11.402], [0.599, 5.75, -11.492], [-1.51, 7.412, -11.35], [-0.055, 1.603, -11.266], [-1.567, 4.061, -11.259], [-6.006, 6.258, -10.329], [-5.826, 10.156, -10.206], [-3.243, 5.955, -9.722], [2.116, 5.813, -9.563], [-1.967, 8.031, -8.736], [-6.055, 8.22, -8.546], [-2.013, 4.04, -8.495], [1.995, 3.821, -8.34], [-4.028, 8.023, -7.222], [-0.082, 8.017, -7.148], [-7.976, 8.017, -7.044], [-0.019, 4.027, -7.004], [-0.02, 1.998, -5.643], [-0.01, 6.055, -5.663], [-4.014, 6.03, -5.733], [-3.981, 9.991, -5.685], [-2.007, 10.034, -4.257], [2.007, 2.007, -4.257], [-2.007, 2.007, -4.257], [-2.007, 6.021, -4.257], [-6.021, 8.028, -2.838], [2.007, 4.014, -2.838], [-2.007, 4.014, -2.838], [-2.007, 8.028, -2.838], [0.0, 8.028, -1.419], [-4.014, 8.028, -1.419], [0.0, 0.0, -1.419], [0.0, 4.014, -1.419], [-4.014, 6.021, 0.0], [-4.014, 10.034, 0.0], [0.0, 2.007, 0.0], [0.0, 6.021, 0.0], [-2.007, 2.007, 1.419], [-2.007, 6.021, 1.419], [-2.007, 10.034, 1.419], [2.007, 2.007, 1.419], [-2.007, 4.014, 2.838], [-2.007, 8.028, 2.838], [-6.021, 8.028, 2.838], [2.007, 4.014, 2.838], [0.0, 0.0, 4.257], [0.0, 4.014, 4.257], [-4.014, 4.014, 4.257], [-4.014, 8.028, 4.257], [0.009, 2.013, 5.656], [-0.064, 6.019, 5.695], [-4.023, 5.998, 5.665], [-3.983, 10.018, 5.686], [1.99, 5.954, 7.018], [-2.076, 6.005, 7.148], [-1.976, 9.954, 7.141], [2.015, 1.953, 7.086], [-5.744, 7.966, 8.425], [-2.351, 3.899, 8.477], [2.162, 3.991, 8.419], [-2.299, 7.979, 8.727], [-0.058, 3.974, 9.382], [-6.885, 7.231, 10.453], [0.69, 6.233, 10.6], [-2.318, 5.716, 10.49], [-4.26, 8.659, 10.621], [0.544, 1.843, 10.687], [-1.035, 8.318, 10.856], [2.491, 3.927, 11.176], [-0.357, 3.915, 12.201], [-5.12, 6.349, 12.583], [-4.191, 10.443, 13.006], [-6.719, 9.007, 13.099], [0.336, 6.91, 13.266], [-2.429, 5.412, 13.075], [-2.852, 8.05, 13.436], [-1.053, 2.186, 14.071], [1.882, 3.764, 14.597], [-0.982, 4.757, 15.295], [-2.734, 10.574, 15.276], [-3.933, 5.548, 15.363], [1.219, 6.531, 16.25], [0.291, 1.388, 16.269], [-1.973, 7.654, 16.372], [-4.879, 8.659, 15.798], [0.729, 3.965, 17.748], [-4.367, 10.852, 17.942], [-2.391, 5.022, 18.035], [-5.361, 6.26, 18.077], [-0.283, 6.931, 18.845], [-1.289, 1.963, 18.878], [-3.116, 7.942, 19.1], [-6.465, 9.061, 19.009], [-0.8, 4.466, 20.537], [2.112, 3.626, 20.698], [-4.183, 5.378, 20.875], [-3.004, 10.69, 20.774]]}}], "notes_on_the_results": {"notes": ["in cells 1, 2, 3 and 4 the two interfaces together are rich in the semiconductor's anions, as the search could choose among a face's endings and add atoms; a real contact with fewer to draw on could have another barrier", "in all of its cells the two crystals have mixed, so the interface isn't abrupt: the barrier there is that of the mixed layer found, and not of the contact's own crystal and face, and the interface energy includes the heat of that reaction, as far as this thin cell and short search let it go", "the search could add or remove atoms at the chemical potentials given, as if from a reservoir, and the interface energy includes what that gained; had the two crystals been their only source, with pure elements left over, the same cells would give 0.30 J/m², or less if those elements reacted in turn"]}, "run_times": ["structure search with the learned potential PET-MAD, 6 runs (87 to 181 atoms): 333 to 598 s each on 16 vCPUs (Intel Xeon).", "r²SCAN relaxation in our DFT code, 4 runs (109 to 181 atoms): 304 to 622 s each on 16 vCPUs (AMD EPYC).", "r²SCAN single point in our DFT code (149 atoms): 1,983 s on 16 vCPUs (AMD EPYC).", "r²SCAN single point in our DFT code, 2 runs (109 to 132 atoms): 179 to 432 s each on 16 vCPUs (AMD EPYC, Intel Xeon).", "r²SCAN single point in our DFT code (181 atoms): 225 s on 60 vCPUs (AMD EPYC)."]}